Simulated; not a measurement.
{"series": "Selective deposition: Ru(C₆H₆)(chd) [(benzene)(1,3-cyclohexadiene)ruthenium], after each inhibitor, on two surfaces. The first is bare TiN(100), and the second is amorphous Si₃N₄ with 4.3 NH₂ and 4.3 NH per nm²", "what_changes": "the inhibitor", "about": "These values are gathered from the members' own records, and the series may have further members that aren't given here. A pair of members is compared in the methods that have both. The methods disagree on it if two put it in opposite orders, each by more than any stated margin, and it's otherwise too close to tell if one is within that margin. Signs are counted likewise. A percentage is null where the mean size is within the margin. Agreement between methods doesn't show that they're right.", "quantities": [{"quantity": "the inhibitor's binding energy on the first clean surface less that on the second, in eV, which is negative where the first binds it more strongly", "methods_and_checks": ["Plane-wave PAW DFT, on periodic slabs. Learned potentials quenched any glass and proposed the poses and paths, and r²SCAN+rVV10 refined the lowest, so it gives the structures, bond lengths and charges. The other functionals' energies are single points on those structures, with hybrids only where the slab has a gap. A lower pose or path may exist, and only a few sorts of first reaction were searched. This method's transition states missed our check against measurements: r²SCAN+rVV10 put 18 of 19, mostly of small molecules on silicon and metals, lower against the gas than experiments do, and was off by 0.38 eV on average (76% of their mean size, or 3.7 decades in a rate at 250 °C), and rev-vdW-DF2 by 0.30 eV (59%). A second check judged r²SCAN+rVV10's mean errors by pass marks that we fixed beforehand. Its measurements are mostly of small molecules, and its desorptions mostly of weakly bound ones, near 200 K. The 55 free-energy barriers to desorption from metals were 22% off, mostly too high, which passes, but is no better than guessing one value for all (rev-vdW-DF2 was 30% off, mostly too low, and misses). Without Au and Ag r²SCAN+rVV10's error is 32%, which would miss. The 31 on bare oxides and graphite were 18% off, which passes (rev-vdW-DF2 was 29% off, and misses). The 20 prefactors of desorption were 1.5 decades off, mostly too high, which only just passes, but is no better than guessing one value for all. The 16 free-energy barriers to a first reaction on metals were 26% off, mostly too low, which misses (rev-vdW-DF2 was 26% off, mostly too low, and misses). The 14 free-energy barriers to a layer's decomposition on metals were 51% off, mostly too high, which misses, and is no better than guessing one value for all (rev-vdW-DF2 was 50% off, and misses). The worst was four times too high, in a perfect layer that left its fragments no free site, and 3 more layers gave no value. The 10 chances that a precursor reacts at a collision were 4.2 decades off, too high in 8, which misses, and is no better than guessing one value for all (rev-vdW-DF2 was 4.0 decades off, too high in 8, and misses). About half of those references are our estimates from the dose that saturates a face, whereas the calculation is for its best site. The 12 chances that H₂ or CH₄ reacts at a collision with a metal were 1.6 decades off, too high in 12, which passes (rev-vdW-DF2 was 1.0 decades off, too high in 10, and passes). The 43 full layers' densities were 27% off, which misses. On metals the outcome was right for 42 of 43 molecules that react on heating, and 18 of 27 that leave whole, which misses. Another 5 of its slowest cases hadn't ended. No rate was checked for a precursor of Mo, Ru or Hf, on a native oxide, or for any precursor on a layer. These are calculated steps on ideal slabs, and no forecast of whether or where a film grows, even where the methods agree. A rule that we built on such steps called 22 of 50 published cases of selective deposition rightly (44%), where always saying “no selectivity” gets 25."], "members": [{"member": "AcOH [acetic acid]", "note": "Its binding on TiN(100) has these doubts. The program warned of the electronic state or energy of the bound molecule (density in vacuum).", "r²SCAN+rVV10": -0.19, "rev-vdW-DF2": -0.11, "optB88-vdW": -0.07}, {"member": "BuSH [butanethiol]", "r²SCAN+rVV10": -0.29, "rev-vdW-DF2": -0.22, "optB88-vdW": -0.2}, {"member": "Hacac [acetylacetone (enol)]", "r²SCAN+rVV10": -1.47, "rev-vdW-DF2": -1.04, "optB88-vdW": -1.1}, {"member": "SiMe₂(NMe₂)₂ [bis(dimethylamino)dimethylsilane]", "r²SCAN+rVV10": -0.68, "rev-vdW-DF2": -0.51, "optB88-vdW": -0.47}, {"member": "aniline", "r²SCAN+rVV10": -0.46, "rev-vdW-DF2": -0.34, "optB88-vdW": -0.34}], "agreement": {"margin": 0.05, "all methods": {"on_each_member's_sign": {"agree": 5, "disagree": 0}, "on_each_pair's_order": {"agree": 10, "disagree": 0}}, "rev-vdW-DF2 against r²SCAN+rVV10": {"on_each_member's_sign": {"agree": 5, "disagree": 0}, "on_each_pair's_order": {"agree": 10, "disagree": 0}, "mean_difference": 0.174, "mean_absolute_difference_as_percent_of_the_mean_size": 28.2, "mean_absolute_difference_in_changes_between_members_as_percent_of_their_mean_size": 27.5}, "optB88-vdW against r²SCAN+rVV10": {"on_each_member's_sign": {"agree": 5, "disagree": 0}, "on_each_pair's_order": {"agree": 10, "disagree": 0}, "mean_difference": 0.182, "mean_absolute_difference_as_percent_of_the_mean_size": 29.4, "mean_absolute_difference_in_changes_between_members_as_percent_of_their_mean_size": 22.0}}}]}